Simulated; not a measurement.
{"formula": "Ca5AgCl12", "space_group": "C2/m", "property": "refractive index and optical absorption", "method": {"name": "r²SCAN+rVV10 by independent particles, moved to HSE06's gap, without excitons, local fields, phonons or spin–orbit coupling", "program": "dft", "known_error": "We have no test on magnets, and in our tests on 54 other crystals with direct gaps over 1.2 eV, it missed the refractive index measured below the gap by 3% on average."}, "notes": ["The onsets share the error of HSE06's gap. We have no test on such magnets, and in our tests on 44 magnetic insulators of 3d metals HSE06 missed the measured gap by 0.7 eV on average.", "Coordinates of k are in the reciprocal axes of the conventional cell.", "The remaining notes are on the crystal's structure and ground state.", "Without a U, the gap in r²SCAN+rVV10 of a compound with moments on an open d shell can be several times too narrow.", "r²SCAN+rVV10 can choose the wrong magnetic order, or give one to a crystal that really has none."], "caution": "Some of these results are doubtful; see the notes after them.", "values": {"refractive_index_at_long_wavelengths": 1.77, "electronic_permittivity": 3.12, "refractive_index_at_589_nm": 1.89, "refractive_index_at_589_nm_by_polarisation": {"at 32° from c": 1.71, "at 45° from a": 1.89, "along b": 2.07}, "birefringence_at_long_wavelengths": 0.151, "birefringence_at_589_nm": 0.363, "abbe_number": null, "onset_of_direct_absorption_at_1_per_μm_eV": 2.2, "onset_above_band_gap_eV": 0.63, "onset_of_direct_absorption_at_10_per_μm_eV": 3.94, "direct_absorption_at_589_nm_per_μm": 0.14, "efficiency_of_an_ideal_solar_cell_0.5_μm_thick_by_direct_absorption_percent": 12.5}, "structure": {"cell": {"a": 7.076, "b": 11.958, "c": 11.75, "beta": 103.52}, "sites": [["Ag", "2a", 0, 0, 0], ["Ca", "2d", 0, 0.5, 0.5], ["Ca", "4g", 0, 0.3376, 0], ["Ca", "4h", 0, 0.166, 0.5], ["Cl", "4i", 0.1227, 0, 0.3767], ["Cl", "4i", 0.2992, 0, 0.8683], ["Cl", "8j", 0.1985, 0.1541, 0.1165], ["Cl", "8j", 0.1195, 0.3321, 0.3751]], "relaxed_in": "r²SCAN+rVV10", "starting_structure": "a calculated one from the Alexandria database"}, "ground_state": {"method": "r²SCAN+rVV10", "program": "dft", "energy_above_hull_meV_per_atom": 47, "magnetic_order": "ferromagnetic", "kind_of_order_is_decided_in_this_method": false}, "notes_on_the_results": {"notes": ["Every transition is moved up by 0.94 eV, which makes the least direct gap 1.58 eV, as in HSE06. That is also its band gap, to within 0.02 eV. The calculated cell is nearly 3 copies of a smaller one, whose bands it folds together, so the least direct gap here may be an indirect gap of that smaller cell.", "The transition across r²SCAN+rVV10's least direct gap, at a point near k = (0, 0.67, 0.5) in this cell's folded zone, is forbidden or nearly so: its Kane energy 2|p|²/m is under 0.01 eV. No transition at that point up to 3.0 eV higher has a mean Kane energy of 1 eV.", "Direct absorption that is under 1 per μm, but can still matter in a thick piece, begins at the least direct gap of 1.58 eV.", "Some polarisation reaches 1 per μm at 2.13 eV, but from 4.60 to 6.58 eV none does, and only at 6.90 eV do they all. The first polarisation lies along b and the last along a, 90° apart. In between, the strongest absorption falls back to 0.00 per μm, at 5.04 eV.", "Up to 9 eV, the mean ε₂, smoothed by 0.1 eV, has peaks of 1.0 at 2.9 eV and 1.0 at 4.2 eV.", "Light of 589 nm lies above the direct gap, so the index there is the real part of a complex one, which we haven't tested and which can change fast with the wavelength. The mean index rises by 0.1215 from 656 to 486 nm, for an Abbe number of 7.3, which doesn't count, since the crystal absorbs at or near those wavelengths.", "The mean indices, the absorption, its onsets and the efficiency are from n and k averaged over the three principal polarisations, whose permittivities are the eigenvalues of the complex tensor. The electronic permittivity is the mean of those eigenvalues in the static limit, and so needn't be the mean index squared. At 589 nm the three polarisations have indices of 1.71, 1.89 and 2.07, and coefficients 4πk/λ of under 0.01, 0.01 and 0.40 per μm. The onsets that are given for single polarisations are for linear ones, which needn't be these. Where the polarisations differ much, a real film or powder can be far from their mean, depending on its grains' size and orientation.", "Sunlight (AM1.5G) offers 26.5 mA/cm² above the band gap of 1.57 eV, of which a film 500 nm thick on a mirror, with no reflection at its front, absorbs 10.9. With only the radiative loss of a perfect absorber with that gap, a film's efficiency would be 12.5%. That is as uncertain as the absorption near the edge.", "The shift exceeds the gap that it corrects, so the strength of the absorption near the edge is uncertain. Where that absorption is strong, the index is uncertain too, even at long wavelengths. In a magnet one shift for all transitions is crude, and those within an ion's own shell, which colour many such crystals, are missing. Local fields would lower the index and the absorption most for light polarised perpendicular to its layers. In our tests on four layered semiconductors, that index less the one within the layers was 0.2 to 0.6 too high, so a large birefringence may be half the real one, and a small one many times too small or of the wrong sign.", "The remaining notes are on the crystal's structure and ground state.", "The magnetic order is undecided, since the lowest states are too close to rank with confidence."]}, "run_times": {"this_property": ["HSE06 single point with band energies (18 atoms, 18 k-points, bands at 6 k-points, spin-polarised): 83 s on 16 vCPUs (Intel Xeon).", "r²SCAN+rVV10 single point with independent-particle optics (18 atoms, 96 k-points, 24-point k-mesh for the optics, 189 bands, k·p interpolation between the k-points, spin-polarised): 69 s on 16 vCPUs (Intel Xeon).", "r²SCAN+rVV10 single point with independent-particle optics (18 atoms, 96 k-points, 1 k-point for the optics, 53 empty bands, spin-polarised): 71 s on 16 vCPUs (Intel Xeon).", "Together these used 59 vCPU-minutes."]}}